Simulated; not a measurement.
{"series": "Guests making the same hops into vacancies of amorphous Ta₄₀W₃₅Si₂₅, in which only the guest changes", "guest": "Bi", "host": "amorphous Ta₄₀W₃₅Si₂₅", "what": "One Bi atom on a site of Ta or W, hopping into a vacancy of that site's element beside it. A real glass needn't diffuse by vacancies, which can close up, above all when it's warm.", "method": "Plane-wave PAW DFT in our DFT code, in neutral cells at the host's own lattice, with a Gaussian smearing of 0.1 eV and no vibrational terms. r²SCAN relaxed the atoms to about 0.025 eV/Å, and ran climbing-image elastic bands to 0.06, at the one k-point (¼, ¼, ¼) and without the program's default test that a top has only one unstable direction. Its energies are single points with a search for lower electronic states, on a shifted 2×2×2 mesh, with a smooth cutoff centred on 510 eV, and are extrapolated to no smearing. PBEsol and RPBE have the same structures, scaled to the host's volume in that functional, with no relaxation or search of their own, so a very low barrier can come out negative. They start from r²SCAN's state, or for a foreign guest from V to Ni afresh, with a moment on it.", "search": "The learned potential PET-MAD-S 1.6 tried 24 random vacancies, each with up to three of its nearest like atoms. 22 stayed open at both ends of a hop with a barrier, and each took its easiest such hop. r²SCAN ran 12 of them for the host's own atom, and these are among those that it confirmed. So they aren't a fair sample of all its sites, and probably favour that atom over a guest. A guest starts from that atom's band. The potential also relaxed three bowed paths for it, and r²SCAN ran the lowest that went another way, if that was about as low. Other neighbours' hops, and the vacancy's way back round the guest, weren't tried.", "definitions": "The substitution energy is that of exchanging a host atom for the guest, with both elements as reservoirs. It and the binding count from any lower state to which the host relaxed once its atom was put back (host_settled_by_eV). A vacancy's formation energy is against its own element too. The binding is positive where the guest makes the vacancy cheaper to form. The barrier is the path's top over its start. The activation over the host's own atom is the guest's barrier, less that atom's on the same hop and less the binding. An element's reference is its crystal, relaxed in each functional: rhombohedral Bi; body-centred cubic Ta; body-centred cubic W. A rate is (kT/h) exp(−barrier/kT), with that prefactor assumed, for a guest that is already at the start. It ignores the hop back, and so is no rate of diffusion. Neighbours lie within 0.45 Å of the sum of the two covalent radii. Charges and volumes are Bader's, and are null where the program warned of unstable basins at or beside the guest, and for Be, whose charges proved erratic. Moments are Hirshfeld's, and in a host that is otherwise no magnet a small one on the cell alone may be an artefact. atoms_near lists those within 3.6 Å of the guest, by their x, y and z from it in Å. band is at the one k-point, and gives each image's distance of the guest from its start in Å, and its energy in eV. Of the other bands, an unfinished one was usually stopped as too high, so its top is no saddle, and one to no well ends under 0.05 eV below its top. band's_warnings are the program's own codes. estimated_change_at_a_relaxed_volume_eV comes from the pressures and the bulk modulus, and isn't included in any value.", "lab_check": "This sort of host hasn't been checked. In metallic glasses, changes between guests in the main method's mean activation over the host's own atom missed those in measured activation energies of diffusion by 105% of their size.", "known_errors": "Sites differ, and one guest's barriers in one host scatter by a median 60% of their mean. A missed path leaves a barrier too high. Twice as many bowed paths from another seed moved 48 barriers by a mean of 0.000 eV (0.0% of their mean size). Going from the one k-point to the mesh moved 1309 barriers of voids and vacancies by a mean of 0.05 eV (5% of their mean size), and a 3×3×3 mesh then moved 16 voids' barriers by a mean of 0.02 eV (1% of their mean size). VASP's r²SCAN, on the same structures, differed from 23 barriers by a mean of 0.005 eV (0.5% of their mean size). The test of a top's order left 13 voids' barriers unchanged, 12 of them in metallic glasses. Three more, in trial cells of nitrides, gave no comparison, as the repeat found a lower start. No larger cell was tried.", "the_host": {"cells": "3 periodic cells with no surface, chosen from four or five for a low energy and no strong Bragg peak, though so small a cell can be partly ordered or demixed. Learned potentials quenched them from the melt (NEP89, under 1 GPa, at about 4 and 60 K/ps). The learned PET-MAD-S 1.6 annealed each briefly and kept whichever of 570 or more local disturbances, swaps of unlike atoms among them, lowered it, and r²SCAN relaxed it to about zero stress. Such a glass can still settle further, and a deposited film can be more porous, less pure or crystalline.", "atoms_in_a_cell": {"Si": 25, "Ta": 40, "W": 35}, "in_r²SCAN_without_spin": {"density_g_cm3": 14.7, "one_cell's_rough_bulk_modulus_GPa": 240, "states_at_the_Fermi_level_per_eV_and_atom": 0.52, "mean_Bader_charges_e": {"Si": -0.92, "Ta": 0.78, "W": -0.23}}}, "over_the_hops": {"on_Ta_sites": {"substitution_energy_eV": {"count": 2, "mean": {"r²SCAN": 3.62, "PBEsol": 3.14, "RPBE": 3.37}, "r²SCAN's_range": [3.1, 4.15], "r²SCAN's_standard_error": 0.52, "methods'_agreement_beyond_0.05_eV": {"on_each_member's_sign": {"agree": 2, "disagree": 0}, "on_each_pair's_order": {"agree": 1, "disagree": 0}}}, "binding_to_the_vacancy_eV": null, "barrier_eV": null, "activation_over_the_host's_own_atom_eV": null}, "on_W_sites": {"substitution_energy_eV": {"count": 2, "mean": {"r²SCAN": 3.02, "PBEsol": 2.67, "RPBE": 2.9}, "r²SCAN's_range": [2.52, 3.51], "r²SCAN's_standard_error": 0.49, "methods'_agreement_beyond_0.05_eV": {"on_each_member's_sign": {"agree": 2, "disagree": 0}, "on_each_pair's_order": {"agree": 1, "disagree": 0}}}, "binding_to_the_vacancy_eV": {"count": 1, "mean": {"r²SCAN": 0.38, "PBEsol": 0.31, "RPBE": 0.34}, "methods'_agreement_beyond_0.05_eV": {"on_each_member's_sign": {"agree": 1, "disagree": 0}}}, "barrier_eV": {"count": 1, "mean": {"r²SCAN": 0.19, "PBEsol": 0.2, "RPBE": 0.16}, "methods'_agreement_beyond_0.05_eV": {"on_each_member's_sign": {"agree": 1, "disagree": 0}}}, "activation_over_the_host's_own_atom_eV": {"count": 1, "mean": {"r²SCAN": -2.96, "PBEsol": -2.84, "RPBE": -2.76}, "methods'_agreement_beyond_0.05_eV": {"on_each_member's_sign": {"agree": 1, "disagree": 0}}}}}, "hops": [{"hop": 1, "cell": 1, "between_sites_of": "Ta", "no_barrier": "From both sites the guest relaxed to within 1 Å of one place, so it makes no hop between them.", "no_binding": "The guest's places with and without the vacancy are 2.4 Å apart, so the difference between two sites would count as binding.", "doubts": ["At the start, the guest lies over 1 Å from its place in the hop of the host's own atom."], "substitution_energy_eV": {"r²SCAN": 3.1, "PBEsol": 2.7, "RPBE": 2.94}, "barrier_of_the_host's_own_atom_eV": {"r²SCAN": 0.47, "PBEsol": 0.41, "RPBE": 0.42}, "vacancy's_formation_energy_with_no_guest_eV": {"r²SCAN": 3.08, "PBEsol": 3.1, "RPBE": 2.87}, "in_r²SCAN": {"with_no_vacancy": {"distance_from_the_site_Å": 0.4, "neighbours": {"Si": {"count": 2, "shortest_Å": 2.71, "mean_Å": 2.8}, "Ta": {"count": 5, "shortest_Å": 2.82, "mean_Å": 2.97}, "W": {"count": 3, "shortest_Å": 2.83, "mean_Å": 2.89}}, "charge_e": -0.34, "volume_Å³": 21.0, "moment_μB": 0.0}, "at_the_start": {"neighbours": {"Si": {"count": 2, "shortest_Å": 2.85, "mean_Å": 2.86}, "Ta": {"count": 5, "shortest_Å": 3.06, "mean_Å": 3.23}, "W": {"count": 5, "shortest_Å": 2.9, "mean_Å": 3.07}}, "charge_e": -0.11, "volume_Å³": 22.9, "moment_μB": 0.0, "atoms_near": "Si -0.36 -2.58 1.14; Si -1.30 2.45 -0.76; W 1.21 2.63 -0.22; W -0.99 -1.43 -2.39; W 1.86 -2.31 -0.67; Ta 1.78 -1.25 2.15; W -2.57 1.20 1.18; Ta -2.57 -1.69 -0.05; Ta 0.18 1.60 -2.72; Ta -1.62 -0.85 2.75; W 2.01 -0.50 -2.67; Si 2.67 1.37 1.56; W -2.90 0.60 -1.98; Ta 3.55 -0.23 -0.34"}}}, {"hop": 2, "cell": 1, "between_sites_of": "W", "no_barrier": "From both sites the guest relaxed to within 1 Å of one place, so it makes no hop between them.", "no_binding": "The guest's places with and without the vacancy are 2.2 Å apart, so the difference between two sites would count as binding.", "doubts": ["At the start, the guest lies over 1 Å from its place in the hop of the host's own atom."], "substitution_energy_eV": {"r²SCAN": 3.51, "PBEsol": 3.12, "RPBE": 3.28}, "barrier_of_the_host's_own_atom_eV": {"r²SCAN": 0.33, "PBEsol": 0.24, "RPBE": 0.26}, "vacancy's_formation_energy_with_no_guest_eV": {"r²SCAN": 2.27, "PBEsol": 2.39, "RPBE": 2.11}, "in_r²SCAN": {"with_no_vacancy": {"distance_from_the_site_Å": 0.1, "neighbours": {"Si": {"count": 3, "shortest_Å": 2.55, "mean_Å": 2.81}, "Ta": {"count": 6, "shortest_Å": 2.73, "mean_Å": 3.11}, "W": {"count": 4, "shortest_Å": 2.75, "mean_Å": 3.12}}, "charge_e": -0.31, "volume_Å³": 21.2, "moment_μB": 0.0}, "at_the_start": {"neighbours": {"Si": {"count": 1, "shortest_Å": 3.02, "mean_Å": 3.02}, "Ta": {"count": 6, "shortest_Å": 2.88, "mean_Å": 3.08}, "W": {"count": 3, "shortest_Å": 2.84, "mean_Å": 2.87}}, "charge_e": -0.45, "volume_Å³": 23.4, "moment_μB": 0.0, "atoms_near": "W 1.78 -0.02 -2.21; W 1.95 1.99 0.65; Ta -0.38 1.69 2.30; W -1.41 -0.90 2.37; Ta -1.11 -0.64 -2.63; Si -1.02 -2.82 0.34; Ta -2.84 -1.10 -0.23; Ta 1.68 -2.54 -0.30; Ta 1.95 -0.36 2.39; Si -2.33 1.72 -1.55; Ta 0.17 2.55 -2.36"}}}, {"hop": 3, "cell": 2, "between_sites_of": "W", "doubts": ["Some of these results are doubtful; see the notes after them."], "barrier_eV": {"r²SCAN": 0.19, "PBEsol": 0.2, "RPBE": 0.16}, "end_over_start_eV": {"r²SCAN": -0.24, "PBEsol": -0.23, "RPBE": -0.28}, "substitution_energy_eV": {"r²SCAN": 2.52, "PBEsol": 2.23, "RPBE": 2.51}, "binding_to_the_vacancy_eV": {"r²SCAN": 0.38, "PBEsol": 0.31, "RPBE": 0.34}, "activation_over_the_host's_own_atom_eV": {"r²SCAN": -2.96, "PBEsol": -2.84, "RPBE": -2.76}, "barrier_of_the_host's_own_atom_eV": {"r²SCAN": 2.77, "PBEsol": 2.74, "RPBE": 2.59}, "vacancy's_formation_energy_with_no_guest_eV": {"r²SCAN": 1.08, "PBEsol": 1.14, "RPBE": 1.03}, "log10_of_the_hop's_rate_per_s": {"100 °C": {"r²SCAN": 10.3, "PBEsol": 10.1, "RPBE": 10.7, "spread": 0.6}, "400 °C": {"r²SCAN": 11.7, "PBEsol": 11.6, "RPBE": 11.9, "spread": 0.3}}, "in_r²SCAN": {"with_no_vacancy": {"distance_from_the_site_Å": 0.1, "neighbours": {"Si": {"count": 2, "shortest_Å": 2.81, "mean_Å": 2.92}, "Ta": {"count": 6, "shortest_Å": 2.74, "mean_Å": 2.99}, "W": {"count": 4, "shortest_Å": 2.74, "mean_Å": 2.89}}, "charge_e": -0.5, "volume_Å³": 21.1, "moment_μB": 0.0}, "at_the_start": {"neighbours": {"Si": {"count": 2, "shortest_Å": 2.73, "mean_Å": 2.86}, "Ta": {"count": 6, "shortest_Å": 2.74, "mean_Å": 2.96}, "W": {"count": 3, "shortest_Å": 2.76, "mean_Å": 2.89}}, "charge_e": -0.59, "volume_Å³": 22.3, "moment_μB": 0.0, "atoms_near": "Si -0.77 -2.61 0.25; Ta -1.63 0.27 -2.19; W 1.92 0.71 1.85; W -1.86 2.13 0.50; Ta -2.47 -0.85 1.26; Ta 2.08 -1.99 0.54; Ta 1.40 -0.02 -2.62; Si 2.89 0.49 -0.58; Ta 0.60 2.70 -1.20; W -0.59 1.01 2.81; Ta 0.06 -1.85 2.63; Si 0.50 2.98 1.37"}, "at_the_top": {"neighbours": {"Si": {"count": 1, "shortest_Å": 2.88, "mean_Å": 2.88}, "Ta": {"count": 6, "shortest_Å": 2.75, "mean_Å": 2.95}, "W": {"count": 3, "shortest_Å": 2.84, "mean_Å": 2.99}}, "charge_e": -0.58, "volume_Å³": 23.4, "moment_μB": 0.0, "atoms_near": "Ta -1.57 0.51 -2.20; W 1.94 0.97 1.84; Ta -2.48 -0.51 1.32; Ta 2.19 -1.76 0.57; Si -1.15 -2.55 0.67; W -1.77 2.31 0.51; Ta 1.43 0.19 -2.59; Si 2.91 0.73 -0.58; Ta 0.15 -1.59 2.68; Ta 0.67 2.85 -1.16; W -0.56 1.28 2.83; Si 0.56 3.24 1.39"}, "moving_most_across_the_top": "Si, 2.9 Å from the guest", "at_the_end": {"neighbours": {"Si": {"count": 1, "shortest_Å": 2.98, "mean_Å": 2.98}, "Ta": {"count": 7, "shortest_Å": 2.75, "mean_Å": 3.03}, "W": {"count": 1, "shortest_Å": 3.29, "mean_Å": 3.29}}, "charge_e": -0.43, "volume_Å³": 24.8, "moment_μB": 0.0}, "jump_Å": 1.87, "neighbours_left_behind": 5, "other_atoms_that_moved_over_1_Å": ["Si 1.4"], "band": [[0.0, 0.0], [0.1, 0.09], [0.2, 0.18], [0.3, 0.11], [0.7, -0.08], [1.1, -0.06], [1.6, -0.19], [1.8, -0.24], [1.8, -0.12], [1.9, -0.27]], "other_bands'_tops_eV": ["0.18"], "moved_with_spin": false, "rise_in_the_cell's_pressure_from_start_to_top_GPa": 0.17, "estimated_change_at_a_relaxed_volume_eV": {"barrier": 0.0}}, "notes_on_the_results": {"doubts": ["At the end, the guest lies over 1 Å from its place in the hop of the host's own atom."]}}, {"hop": 4, "cell": 3, "between_sites_of": "Ta", "no_barrier": "From both sites the guest relaxed to within 1 Å of one place, so it makes no hop between them.", "no_binding": "The guest's places with and without the vacancy are 2.1 Å apart, so the difference between two sites would count as binding.", "doubts": ["At the start, the guest lies over 1 Å from its place in the hop of the host's own atom."], "substitution_energy_eV": {"r²SCAN": 4.15, "PBEsol": 3.59, "RPBE": 3.8}, "barrier_of_the_host's_own_atom_eV": {"r²SCAN": 1.41, "PBEsol": 1.34, "RPBE": 1.25}, "vacancy's_formation_energy_with_no_guest_eV": {"r²SCAN": 2.66, "PBEsol": 2.61, "RPBE": 2.42}, "in_r²SCAN": {"with_no_vacancy": {"distance_from_the_site_Å": 0.5, "neighbours": {"Si": {"count": 2, "shortest_Å": 2.77, "mean_Å": 2.9}, "Ta": {"count": 5, "shortest_Å": 2.77, "mean_Å": 3.06}, "W": {"count": 4, "shortest_Å": 2.8, "mean_Å": 2.94}}, "charge_e": -0.28, "volume_Å³": 21.2, "moment_μB": 0.0}, "at_the_start": {"neighbours": {"Si": {"count": 2, "shortest_Å": 2.76, "mean_Å": 2.79}, "Ta": {"count": 2, "shortest_Å": 2.92, "mean_Å": 3.16}, "W": {"count": 6, "shortest_Å": 2.85, "mean_Å": 3.08}}, "charge_e": -0.06, "volume_Å³": 23.2, "moment_μB": 0.0, "atoms_near": "Si 0.21 0.75 2.65; Si -0.70 -2.71 0.29; W -0.77 -0.82 -2.62; Ta -0.22 2.26 -1.84; W 1.88 0.06 -2.30; W 2.46 1.72 -0.25; W 0.14 2.86 1.00; W 1.78 -2.44 -1.21; W -0.60 -1.81 2.78; Ta -2.81 0.81 -1.73; Si -1.83 1.96 2.21"}}}], "run_times": ["r²SCAN relaxations and elastic bands in our DFT code, for a hop into a vacancy, 6 runs (99 atoms): 20 to 58 s each on one H100.", "searches for lower electronic states, and single points in r²SCAN, PBEsol and RPBE, in our DFT code, 6 runs (99 to 100 atoms): 38 to 137 s each on one H200.", "a search for paths on the learned potential PET-MAD-S 1.6, 4 runs (99 atoms): 42 to 527 s each on 4 vCPUs (AMD EPYC, Intel Xeon).", "searches for lower electronic states, and single points in r²SCAN, PBEsol and RPBE, in our DFT code, 9 runs (99 to 100 atoms): 43 to 120 s each on one H100.", "r²SCAN relaxations in our DFT code, of a guest on the host's site, 4 runs (100 atoms): 209 to 390 s each on 8 vCPUs (AMD EPYC 9755).", "r²SCAN relaxations and elastic bands in our DFT code, for a hop into a vacancy, 2 runs (99 atoms): 36 to 38 s each on one H200.", "r²SCAN relaxation of an element's crystal in our DFT code, 3 runs (1 to 2 atoms): 9 to 18 s each on 8 vCPUs (AMD EPYC).", "PBEsol relaxation of an element's crystal in our DFT code, 3 runs (1 to 2 atoms): 7 to 12 s each on 8 vCPUs (AMD EPYC).", "RPBE relaxation of an element's crystal in our DFT code, 3 runs (1 to 2 atoms): 8 to 13 s each on 8 vCPUs (AMD EPYC)."]}